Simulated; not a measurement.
{"formula": "Sc2Mg2PdPt2Zn", "space_group": "P-4m2", "property": "surface energy and work function", "of": {"face": "(0 0 1)", "terminations": ["PtZn, with ScMg at 1.64 Å beneath it as cut", "ScMg, with PdPt at 1.61 Å beneath it as cut"]}, "method": {"name": "r²SCAN on a slab", "program": "dft", "known_error": "In our r²SCAN tests, work functions were 0.2 eV too low on average and up to 0.7 (37 faces of 16 crystals), and five elements' mean surface energies within 21% of measurement; compounds' are untested."}, "notes": ["The surface stress is rough: in our test on one face of a metal, it went from 0.8 to 1.9 N/m with the mesh and the thickness.", "The cut breaks 9.6 Mg–Pt (2.80 Å), 9.6 Mg–Zn (2.80 Å), 9.6 Sc–Mg (3.28 Å), 9.6 Sc–Pt (2.81 Å), 9.6 Sc–Zn (2.81 Å), 4.8 Pd–Pt (3.25 Å) and 4.8 Pt–Zn (3.25 Å) bonds per nm², for the two new faces together.", "The slab's two sides differ, so its energy and stress are their means, and any pair of numbers is in the order of the terminations.", "The slab is bare and stoichiometric. A learned potential (PET-OMat) chose its cut and starting positions, from which r²SCAN relaxed it, with its middle held. A reconstruction may have been missed, and no other thickness was tried.", "The values leave out spin–orbit coupling."], "caution": "Some of these results are doubtful; see the notes after them.", "structure": {"cell": {"a": 4.555, "c": 6.493}, "sites": [["Sc", "2g", 0, 0.5, 0.2454], ["Mg", "2g", 0, 0.5, 0.7507], ["Pd", "1a", 0, 0, 0], ["Pt", "1b", 0.5, 0.5, 0], ["Pt", "1d", 0, 0, 0.5], ["Zn", "1c", 0.5, 0.5, 0.5]], "relaxed_in": "r²SCAN", "starting_structure": "a calculated one from the Open Quantum Materials Database", "slab": {"atoms": 16, "thickness_A": 13.0, "surface_cell": {"a": 4.55, "b": 4.55, "gamma": 90.0}}}, "values": {"mean_surface_energy_J_per_m2": 1.44, "work_function_eV": [4.13, 3.4], "mean_tensile_surface_stress_averaged_over_directions_N_per_m": 0.9, "outer_atoms_move_out_from_slab_middle_A": [{"Pt": -0.19, "Zn": 0.93}, {"Sc": -0.09, "Mg": -0.04}]}, "ground_state": {"method": "r²SCAN", "program": "dft", "energy_above_hull_meV_per_atom": 35, "magnetic_order": "none"}, "notes_on_the_results": {"notes": ["Relaxing moves Zn atoms by up to 2.4 Å, so the values are of a face that has rearranged, and may no longer end as it was cut.", "Another cut of this face gives 1.46 J/m², as the mean of its two sides."]}, "run_times": {"this_property": ["The learned potential PET-OMat, first guess at the structure, which DFT may not use (8 atoms): 8 s on 4 vCPUs (AMD EPYC).", "The learned potential PET-OMat, screening and relaxations of candidate slabs, 3 runs (at most 112 atoms): from 35 s (1 face) to 5.7 min (13 faces) on 16 vCPUs (AMD EPYC), summing to 7.3 min.", "r²SCAN relaxation in a fixed cell, 4 runs (cell with vacuum): from 16 s (16 atoms, 64 k-points, 4 steps) to 1.7 min (40 atoms, 24 k-points, 5 steps) on 16 vCPUs, summing to 3.9 min.", "r²SCAN single point, 5 runs: from 50 s (16 atoms, 144 k-points, cell with vacuum) to 2.1 min (40 atoms, 54 k-points, cell with vacuum) on 16 vCPUs, summing to 5.7 min.", "r²SCAN single point, 3 runs (8 atoms): from 51 s (1,440 k-points) to 3.8 min (1,566 k-points) on 4 vCPUs (Intel Xeon), summing to 6.0 min.", "Together these used 4.9 vCPU-hours.", "These runs were for 4 cuts of its faces together."]}}